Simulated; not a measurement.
{"formula": "Ca2In3Bi3", "space_group": "Pmmm", "property": "plasma frequency and Fermi velocity", "method": {"name": "r²SCAN+rVV10", "program": "The DFT code and BoltzTraP2 26.3.1", "known_error": "In our tests on 28 metals, its plasma frequencies missed the measured ones by 13% in the median and were mostly too high, most of all in the magnets Fe and FeSn, at 1.7 and 2.6 times the measured."}, "notes": ["BoltzTraP2 interpolated the bands from 7400 irreducible k-points. The sums over the Fermi surface are at 300 K, without spin–orbit coupling. The plasma frequency is Drude's, unscreened. All electrons are taken to have one mean free path λ, which isn't calculated. Correlations that make electrons heavier are left out."], "values": {"plasma_frequency_eV": 5.72, "rms_fermi_velocity_1e5_m_per_s": 9.27, "resistivity_times_mean_free_path_1e-16_ohm_m2": 14.8, "lowest_plasma_frequency_eV": 4.91, "highest_plasma_frequency_eV": 6.29, "resistivity_times_mean_free_path_along_best_axis_1e-16_ohm_m2": 12.8, "resistivity_times_mean_free_path_along_worst_axis_1e-16_ohm_m2": 18.3}, "structure": {"cell": {"a": 4.715, "b": 5.101, "c": 9.386}, "sites": [["Ca", "2q", 0, 0, 0.2505], ["In", "1e", 0, 0.5, 0], ["In", "2t", 0.5, 0.5, 0.2388], ["Bi", "1b", 0.5, 0, 0], ["Bi", "1d", 0.5, 0, 0.5], ["Bi", "1g", 0, 0.5, 0.5]], "relaxed_in": "r²SCAN+rVV10", "starting_structure": "a calculated one from the Alexandria database"}, "ground_state": {"method": "r²SCAN+rVV10", "program": "dft", "energy_above_hull_meV_per_atom": 61, "magnetic_order": "none"}, "notes_on_the_results": {"notes": ["The plasma frequency is 6.29 eV along b, 5.88 along a and 4.91 along c, with a root mean square of 5.72. On their own k-mesh, these sums have 0.41 states per eV and atom at the Fermi level.", "The resistivity times λ is 12.8 × 10⁻¹⁶ Ω m² along b, 14.2 along a and 18.3 along c, with a harmonic mean of 14.8."]}, "run_times": {"this_property": ["r²SCAN+rVV10 single point with band energies, 14 runs (8 atoms, 216 k-points): from 10 s (bands at 69 k-points) to 67 s (bands at 2,466 k-points) on 16 vCPUs (AMD EPYC), summing to 6.4 min.", "BoltzTraP2, band interpolation and Boltzmann transport, 5 runs (8 atoms, 6 bands): from 8 s (165 irreducible k-points) to 61 s (2,730 irreducible k-points) on 4 vCPUs (AMD EPYC), summing to 1.9 min.", "BoltzTraP2, band interpolation and Boltzmann transport (8 atoms, 6 bands, 7,400 irreducible k-points): 4.4 min on 32 vCPUs (AMD EPYC).", "Together these used 4.2 vCPU-hours."]}}